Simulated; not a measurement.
{"formula": "MgZnSeS", "space_group": "P3m1", "property": "elastic stiffness", "method": {"name": "r²SCAN, from the stresses under strains of about 1% with the atoms relaxed, at 0 K", "program": "dft", "known_error": "In our tests of r²SCAN on semiconductors and insulators without moments, the bulk modulus was typically 6% from the measured one (167 crystals), and the shear modulus 4%, mostly too high (57)."}, "notes": ["The constants are the independent ones, in Voigt's notation, with x along a and y in the plane of a and b.", "The first three moduli are a polycrystal's, as Hill's means of Reuss's and Voigt's bounds, and they give the sound speeds and the Debye temperature. The hydrostatic bulk modulus is a single crystal's, in the limit of zero pressure. The minimum conductivity is Cahill's estimate of what vibrations alone would carry in the same solid fully disordered, at high temperature, and isn't the crystal's.", "An elastically stable crystal can still have unstable vibrations.", "The remaining notes are on the crystal's structure and ground state.", "The gap in r²SCAN is typically 20 to 30% too narrow, by our tests."], "structure": {"cell": {"a": 3.995, "c": 6.586}, "sites": [["Mg", "1a", 0, 0, 0], ["Zn", "1b", "1/3", "2/3", 0.4793], ["Se", "1b", "1/3", "2/3", 0.8512], ["S", "1a", 0, 0, 0.3727]], "relaxed_in": "r²SCAN", "starting_structure": "a calculated one from the Open Quantum Materials Database"}, "values": {"bulk_modulus_GPa": 60.5, "shear_modulus_GPa": 23.5, "young_modulus_GPa": 62.5, "poisson_ratio": 0.33, "elastically_stable": true, "elastic_constants_GPa": {"C11": 92.1, "C12": 45.7, "C13": 39.0, "C33": 114, "C44": 19.5, "C14": -0.2}, "density_g_per_cm3": 3.66, "hydrostatic_bulk_modulus_GPa": 60.4, "bulk_modulus_bounds_GPa": [60.4, 60.6], "shear_modulus_bounds_GPa": [23.0, 24.1], "universal_anisotropy_index": 0.24, "bulk_over_shear_modulus": 2.57, "young_moduli_along_x_y_z_GPa": [65.5, 65.5, 91.9], "linear_compressibilities_along_x_y_z_per_TPa": [5.92, 5.92, 4.72], "longitudinal_sound_speed_km_per_s": 5.01, "transverse_sound_speed_km_per_s": 2.54, "mean_sound_speed_km_per_s": 2.84, "debye_temperature_K": 299, "minimum_lattice_thermal_conductivity_W_per_m_K": 0.7}, "ground_state": {"method": "r²SCAN", "program": "dft", "energy_above_hull_meV_per_atom": 86, "magnetic_order": "none"}, "run_times": {"this_property": ["r²SCAN relaxation in a fixed cell for the elastic constants, 4 runs (4 atoms, 243 k-points, 4 steps): 25 to 42 s each on 4 vCPUs (AMD EPYC), summing to 2.0 min."]}}